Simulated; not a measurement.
{"formula": "Y2Ge2O7", "space_group": "C2/m", "property": "Seebeck coefficient against doping and temperature", "of": {"carriers": "electrons"}, "method": {"name": "Boltzmann equation at a constant relaxation time, on HSE06's bands with spin–orbit coupling, as our own script fitted them to its levels and r²SCAN's", "program": "The DFT code and BoltzTraP2 26.3.1", "known_error": "In our only tests with gaps over 1 eV in r²SCAN, on three oxides and TiCoSb, whose gaps reach 2.2 eV, it fell short of all 14 measured coefficients, typically by a third."}, "notes": ["BoltzTraP2 interpolated the bands from 202 k-points that symmetry leaves distinct, and misses further points near the edges by about 1 meV.", "Each mass is that of one parabolic band with as many electrons and the same conductivity or Seebeck coefficient.", "The values without an axis are for grains of all orientations side by side. In so low a symmetry the axes are the conductivity's principal ones, which are found anew at each doping and temperature.", "While one sign of carrier conducts, the coefficient depends on how the relaxation time changes with energy, and not on its length. The second set of values has scattering in proportion to the density of states, which in doped crystals missed measurements by more, nearly always falling short, and sometimes had the wrong sign.", "The highest power factor is sought among the dopings of 10¹⁷ to 10²¹ per cm³ that give the coefficient the carriers' own sign, and leave the Fermi level within 0.5 eV of the gap.", "Doping only moves the Fermi level in the static crystal's bands, which is crude at 10²¹ per cm³. Phonon drag and polarons are left out, and whether the crystal can be so doped or so heated isn't calculated.", "The remaining notes are on the crystal's structure and ground state.", "The gap in r²SCAN is typically 20 to 30% too narrow, by our tests."], "caution": "Some of these results are doubtful; see the notes after them.", "values": {"net_doping_per_cm3": [1e+18, 1e+19, 1e+20, 1e+21], "seebeck_coefficient_microvolt_per_K": {"300 K": [-391, -202, -63, null], "600 K": [-481, -286, -115, null], "900 K": [-535, -338, -156, null]}, "seebeck_coefficient_with_scattering_by_density_of_states_microvolt_per_K": {"300 K": [-342, -159, -39, null], "600 K": [-432, -239, -79, null], "900 K": [-484, -288, -112, null]}, "seebeck_coefficient_by_axis_microvolt_per_K": {"best conducting": {"300 K": [-391, -201, -62, null], "600 K": [-481, -286, -115, null], "900 K": [-535, -338, -156, null]}, "second": {"300 K": [-391, -202, -63, null], "600 K": [-482, -286, -116, null], "900 K": [-535, -338, -157, null]}, "third": {"300 K": [-391, -202, -62, null], "600 K": [-481, -286, -115, null], "900 K": [-534, -338, -156, null]}}, "conductivity_over_relaxation_time_1e18_per_ohm_m_s": {"300 K": [0.062, 0.61, 5.8, null], "600 K": [0.06, 0.6, 5.7, null], "900 K": [0.058, 0.58, 5.6, null]}, "conductivity_over_relaxation_time_by_axis_1e18_per_ohm_m_s": {"best conducting": {"300 K": [0.07, 0.69, 6.6, null], "600 K": [0.068, 0.67, 6.5, null], "900 K": [0.065, 0.65, 6.3, null]}, "second": {"300 K": [0.058, 0.58, 5.5, null], "600 K": [0.057, 0.56, 5.4, null], "900 K": [0.055, 0.55, 5.3, null]}, "third": {"300 K": [0.057, 0.57, 5.4, null], "600 K": [0.055, 0.55, 5.3, null], "900 K": [0.054, 0.53, 5.2, null]}}, "fermi_level_above_the_conduction_band_bottom_eV": {"300 K": [-0.05, 0.02, 0.17, null], "600 K": [-0.16, -0.03, 0.15, null], "900 K": [-0.29, -0.1, 0.13, null]}, "conductivity_mass_in_electron_masses": {"300 K": [0.46, 0.46, 0.48, null], "600 K": [0.47, 0.47, 0.49, null], "900 K": [0.49, 0.49, 0.5, null]}, "seebeck_mass_in_electron_masses": {"300 K": [0.45, 0.45, 0.46, null], "600 K": [0.45, 0.46, 0.46, null], "900 K": [0.46, 0.46, 0.46, null]}, "highest_power_factor_over_relaxation_time_1e10_W_per_m_K2_s": {"300 K": 2.8, "600 K": 7.7, "900 K": 14}, "doping_at_that_power_factor_per_cm3": {"300 K": 3e+19, "600 K": 7e+19, "900 K": 1e+20}, "seebeck_coefficient_at_that_power_factor_microvolt_per_K": {"300 K": -130, "600 K": -134, "900 K": -136}, "gap_of_these_bands_eV": 5.9}, "structure": {"cell": {"a": 7.004, "b": 9.136, "c": 4.956, "beta": 102.1}, "sites": [["Y", "4g", 0, 0.3058, 0], ["Ge", "4i", 0.2286, 0, 0.4104], ["O", "2c", 0, 0, 0.5], ["O", "4i", 0.3972, 0, 0.7241], ["O", "8j", 0.2399, 0.1578, 0.2139]], "relaxed_in": "r²SCAN", "starting_structure": "a calculated one from the Alexandria database"}, "ground_state": {"method": "r²SCAN", "program": "dft", "energy_above_hull_meV_per_atom": 23, "magnetic_order": "none"}, "notes_on_the_results": {"notes": ["The bands are r²SCAN's, corrected by a fit to HSE06's own levels at 56 k-points. Near the edges the fit misses a point that is left out of it by about 4 meV, on average.", "The bands have a gap of 5.90 eV, against a gap of 4.77 eV in r²SCAN with spin–orbit coupling.", "Within 0.3 eV of their bottom, the conduction bands have minima at Γ (one valley).", "A null Seebeck coefficient at one doping is where the Fermi level would lie over 0.5 eV beyond the gap, which wasn't calculated.", "The remaining notes are on the crystal's structure and ground state.", "The crystal lies 23 meV per atom above another structure of this formula, one from the Materials Project in space group Fd-3m.", "Another structure of this formula, a measured one (COD 2016209) in space group P4_32_12, lies 14 meV per atom below the crystal."]}, "run_times": {"this_property": ["r²SCAN+SOC single point with band energies, 5 runs (11 atoms, 60 k-points): from 7 s (bands at 9 k-points) to 16 s (bands at 82 k-points) on 16 vCPUs (AMD EPYC), summing to 60 s.", "Gaussian-process model of a hybrid's correction to the bands, 3 runs: 2 s each on 4 vCPUs (AMD EPYC), summing to 6 s.", "HSE06+SOC single point with band energies, 2 runs (11 atoms, 24 k-points, light settings): 55 s (bands at 20 k-points) and 71 s (bands at 25 k-points) on 16 vCPUs (AMD EPYC).", "BoltzTraP2, band interpolation and Boltzmann transport (11 atoms, 9 bands, 202 irreducible k-points): 6 s on 4 vCPUs (AMD EPYC).", "BoltzTraP2, band interpolation and search for valleys (11 atoms, 9 bands, 202 irreducible k-points): 3 s on 4 vCPUs (AMD EPYC).", "Together these used 51 vCPU-minutes."]}}